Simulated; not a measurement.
{"material": "amorphous Be₀.₉Ti₀.₁O₁.₁ on 4H-SiC", "family": "amorphous insulators on GaN and silicon carbide", "design": {"channel": "4H-SiC", "host": "Be", "guest": "Ti", "share": 0.1, "nitrogen": 0}, "what": "one cell of amorphous Be₀.₉Ti₀.₁O₁.₁", "formula": "Be61Ti7O75", "method": "Quenched from the melt with the learned potential PET-MAD, which also gave the vibrations, and relaxed with its cell in r²SCAN (our DFT code). The gap with vibrations is from one snapshot, so its difference from the gap at rest is noisy. A gap is at Γ. It passes over one filled level for every 20 anions, and up to as many empty ones that are spread over fewer than ten atoms. The optical permittivity is from r²SCAN in VASP.", "check_against_measurements": {"summary": "Barriers for holes were compared with 18 photoemission values from three groups, mostly of simple oxides on GaN. A change of insulator within one group's values was 0.63 eV off, against 1.03 eV for predicting no change, but among the metal oxides alone it was hardly better than predicting no change. Barriers for electrons failed the same check (1.6 eV off, no better than no change), and oxynitrides, the interface's own dipole and the other properties are unchecked.", "properties": {"barrier for holes": {"bar": "missed, with an error in a change of 0.63 eV, where 0.5 was allowed and predicting no change gives 1.03", "least_change_taken_as_resolved": "0.65 eV"}}, "failed": {"barrier for electrons": "an error in a change of 1.63 eV, against a bar of 0.50 and 1.60 for predicting no change"}}, "known_limit": "Against 12 measured cases on GaN and SiC, ten of this method's conduction edges were within about 0.8 eV, as often high as low. MgO's was about 3 eV too low, and that of an oxide of Al and Ti 1.5 eV too high. So a change in the barrier for electrons between insulators was no better than predicting none.", "caveats": ["By our own rule, a cell is partly crystallised if its cations' strongest Bragg peak is over half a perfect crystal's. Glassy ones have 0.15 to 0.4 of it, and some lie between.", "The hybrid's gaps of these glasses can miss those of real films by about 2 eV either way. Silica's is 9.9 eV against a measured 8.9 (Afanas'ev and Stesmans, 2000), and MgO's barriers on GaN are 2.3 eV for holes and 0.1 for electrons, against a measured 1.2 and 2.8 (Supardan and colleagues, 2019)."], "quench_ps": 15.0, "partly_crystallised": false, "density_g_cm3": 2.585, "optical_permittivity_zz": 2.981, "gap_ev": {"r2scan": 3.799, "hse06": 5.151, "dielectric_dependent_pbe0": 6.838, "dielectric_dependent_pbe0_with_vibrations": 6.676}, "cations": {"Be": {"anions_around": 3.623, "median_bond_angstrom": 1.614}, "Ti": {"anions_around": 5.0, "median_bond_angstrom": 1.852}}, "largest_force_left_ev_angstrom": 0.024, "structure_from_learned_potential": {"lattice_angstrom": [[11.032, 0.0, 0.0], [0.0, 11.032, 0.0], [0.0, 0.0, 11.032]], "sites_fractional": [["Be", 0.9666, 0.3968, 0.9393], ["Be", 0.0713, 0.5721, 0.5649], ["Be", 0.263, 0.566, 0.8868], ["Be", 0.4462, 0.8717, 0.2443], ["O", 0.9612, 0.5385, 0.9077], ["Be", 0.3196, 0.219, 0.1301], ["Be", 0.1875, 0.5734, 0.4015], ["O", 0.3091, 0.7129, 0.662], ["O", 0.2651, 0.3052, 0.3913], ["Be", 0.8671, 0.2571, 0.0413], ["O", 0.4399, 0.558, 0.5877], ["Be", 0.1778, 0.7217, 0.7202], ["Be", 0.1982, 0.3726, 0.5126], ["Ti", 0.6568, 0.7181, 0.896], ["O", 0.7893, 0.5056, 0.071], ["Be", 0.2287, 0.9914, 0.1868], ["Be", 0.5106, 0.0422, 0.4816], ["O", 0.5309, 0.7055, 0.0038], ["O", 0.3046, 0.9031, 0.2713], ["Be", 0.2587, 0.0592, 0.5338], ["O", 0.9589, 0.6004, 0.1792], ["O", 0.8331, 0.2996, 0.6501], ["Be", 0.9639, 0.7866, 0.6425], ["O", 0.4198, 0.1612, 0.7825], ["Be", 0.1072, 0.2063, 0.5449], ["O", 0.3911, 0.9227, 0.8316], ["O", 0.3015, 0.6704, 0.3957], ["Be", 0.1992, 0.287, 0.9174], ["Be", 0.7393, 0.3748, 0.5811], ["O", 0.0441, 0.7538, 0.9881], ["O", 0.7052, 0.3557, 0.4479], ["O", 0.5135, 0.7493, 0.2778], ["Be", 0.141, 0.8091, 0.0844], ["Be", 0.2248, 0.7895, 0.3264], ["O", 0.0235, 0.2026, 0.66], ["O", 0.6201, 0.0822, 0.1751], ["O", 0.0744, 0.7075, 0.6163], ["O", 0.8045, 0.7275, 0.9748], ["O", 0.5731, 0.2937, 0.2682], ["Be", 0.0094, 0.02, 0.0532], ["O", 0.4997, 0.9676, 0.3427], ["O", 0.3509, 0.3636, 0.1775], ["O", 0.9685, 0.3644, 0.0802], ["Be", 0.6234, 0.0281, 0.3043], ["O", 0.8568, 0.0807, 0.5217], ["O", 0.2779, 0.7713, 0.0182], ["Be", 0.0472, 0.7653, 0.4714], ["Be", 0.9104, 0.808, 0.0347], ["O", 0.7387, 0.9347, 0.3348], ["O", 0.968, 0.0153, 0.3023], ["Be", 0.0601, 0.2626, 0.124], ["Be", 0.418, 0.6344, 0.3053], ["O", 0.8094, 0.1951, 0.3038], ["Be", 0.5074, 0.0662, 0.098], ["Be", 0.9437, 0.1474, 0.2521], ["Be", 0.9741, 0.3534, 0.6085], ["O", 0.657, 0.4685, 0.637], ["O", 0.1899, 0.2736, 0.0616], ["O", 0.1518, 0.4783, 0.2923], ["Be", 0.1847, 0.1891, 0.3334], ["Be", 0.2636, 0.3945, 0.2829], ["Be", 0.4954, 0.4048, 0.2256], ["O", 0.3783, 0.6116, 0.17], ["Be", 0.4917, 0.5993, 0.096], ["Be", 0.0324, 0.3706, 0.3403], ["Be", 0.274, 0.4037, 0.0565], ["O", 0.4821, 0.3104, 0.4991], ["Be", 0.5904, 0.2622, 0.406], ["O", 0.2141, 0.5378, 0.0201], ["O", 0.1924, 0.1738, 0.8328], ["O", 0.49, 0.5089, 0.3447], ["Be", 0.7702, 0.1194, 0.4199], ["O", 0.9568, 0.1458, 0.094], ["O", 0.1546, 0.8485, 0.7945], ["Be", 0.2611, 0.9233, 0.7631], ["Ti", 0.6565, 0.782, 0.3569], ["O", 0.5494, 0.4711, 0.0989], ["Be", 0.4367, 0.4306, 0.8653], ["Be", 0.8343, 0.5844, 0.9559], ["O", 0.7276, 0.2716, 0.0828], ["Be", 0.0866, 0.2382, 0.7774], ["O", 0.6175, 0.7652, 0.5178], ["Be", 0.3557, 0.2447, 0.4893], ["O", 0.1426, 0.0963, 0.4536], ["O", 0.0544, 0.3322, 0.4856], ["O", 0.6264, 0.1212, 0.4312], ["O", 0.8462, 0.3163, 0.903], ["Be", 0.0365, 0.8416, 0.8684], ["O", 0.4599, 0.9296, 0.1004], ["O", 0.2487, 0.2522, 0.5995], ["O", 0.1497, 0.6054, 0.816], ["O", 0.2083, 0.5144, 0.5323], ["Be", 0.0484, 0.4991, 0.7865], ["Ti", 0.5377, 0.4662, 0.5007], ["Be", 0.4256, 0.0302, 0.7283], ["O", 0.3388, 0.3473, 0.9225], ["O", 0.1289, 0.9554, 0.0996], ["O", 0.7548, 0.9167, 0.6509], ["O", 0.0808, 0.3601, 0.8508], ["Be", 0.8676, 0.9244, 0.2668], ["Be", 0.0702, 0.6136, 0.2594], ["O", 0.2795, 0.0253, 0.6661], ["O", 0.8874, 0.826, 0.1734], ["Be", 0.8021, 0.3333, 0.3452], ["Be", 0.0751, 0.6186, 0.9464], ["Be", 0.2583, 0.6463, 0.1144], ["Be", 0.0673, 0.9823, 0.3948], ["O", 0.8347, 0.1094, 0.7713], ["O", 0.5524, 0.7157, 0.752], ["O", 0.0018, 0.4822, 0.6544], ["Be", 0.8238, 0.2498, 0.7882], ["Be", 0.3653, 0.031, 0.3308], ["Ti", 0.6744, 0.4091, 0.0083], ["Ti", 0.6037, 0.8486, 0.6551], ["O", 0.6683, 0.8882, 0.8572], ["O", 0.065, 0.2407, 0.2697], ["Ti", 0.8195, 0.9483, 0.8172], ["O", 0.7602, 0.6758, 0.3103], ["Be", 0.6659, 0.213, 0.1963], ["O", 0.1308, 0.86, 0.4096], ["Be", 0.6441, 0.4756, 0.7736], ["Be", 0.866, 0.6937, 0.2197], ["O", 0.9254, 0.8371, 0.5182], ["Be", 0.4207, 0.6393, 0.7162], ["Be", 0.406, 0.2121, 0.9116], ["Ti", 0.4141, 0.8372, 0.9727], ["O", 0.4216, 0.1617, 0.0415], ["O", 0.9021, 0.4139, 0.3032], ["Be", 0.8865, 0.1549, 0.636], ["O", 0.9273, 0.8279, 0.7694], ["Be", 0.3152, 0.6279, 0.545], ["O", 0.5121, 0.9819, 0.6178], ["Be", 0.9052, 0.4699, 0.1677], ["O", 0.9326, 0.9441, 0.9567], ["Be", 0.8419, 0.9428, 0.5418], ["O", 0.7153, 0.5588, 0.8627], ["O", 0.5714, 0.3892, 0.8584], ["O", 0.3907, 0.5574, 0.8339], ["O", 0.3741, 0.0982, 0.461], ["O", 0.0549, 0.6349, 0.4095], ["O", 0.1635, 0.718, 0.2031], ["O", 0.2785, 0.1185, 0.2373], ["Be", 0.2855, 0.1681, 0.7253]]}, "structure_after_r2scan": {"lattice_angstrom": [[11.133, 0.104, -0.139], [0.104, 11.016, 0.083], [-0.139, 0.083, 10.923]], "sites_fractional": [["Be", 0.965, 0.3961, 0.9352], ["Be", 0.0713, 0.5797, 0.5596], ["Be", 0.2598, 0.5676, 0.8882], ["Be", 0.4464, 0.8714, 0.2471], ["O", 0.9605, 0.5392, 0.9053], ["Be", 0.3171, 0.2193, 0.1316], ["Be", 0.1881, 0.5727, 0.4016], ["O", 0.3106, 0.7127, 0.6592], ["O", 0.2622, 0.3039, 0.3931], ["Be", 0.8652, 0.2602, 0.0399], ["O", 0.4391, 0.5512, 0.5943], ["Be", 0.1822, 0.72, 0.7162], ["Be", 0.1977, 0.3708, 0.5168], ["Ti", 0.6557, 0.7182, 0.8962], ["O", 0.7883, 0.5071, 0.0714], ["Be", 0.2262, 0.9915, 0.1854], ["Be", 0.512, 0.0417, 0.4815], ["O", 0.5344, 0.7084, 0.0086], ["O", 0.3054, 0.9014, 0.2711], ["Be", 0.2611, 0.0537, 0.5322], ["O", 0.9589, 0.6002, 0.1765], ["O", 0.8478, 0.3032, 0.6457], ["Be", 0.969, 0.796, 0.6384], ["O", 0.423, 0.1593, 0.7842], ["Be", 0.1078, 0.2011, 0.5503], ["O", 0.3972, 0.9187, 0.8332], ["O", 0.3022, 0.6669, 0.3968], ["Be", 0.1981, 0.2904, 0.9171], ["Be", 0.7431, 0.3728, 0.5796], ["O", 0.0429, 0.7564, 0.9849], ["O", 0.7046, 0.3515, 0.4471], ["O", 0.5126, 0.7474, 0.2829], ["Be", 0.1379, 0.8116, 0.0839], ["Be", 0.2253, 0.7894, 0.326], ["O", 0.032, 0.1763, 0.6643], ["O", 0.6223, 0.0806, 0.1739], ["O", 0.0773, 0.7136, 0.6134], ["O", 0.8064, 0.7271, 0.9709], ["O", 0.5731, 0.2918, 0.2651], ["Be", 0.9998, 0.0204, 0.057], ["O", 0.5002, 0.9689, 0.3423], ["O", 0.3493, 0.365, 0.1801], ["O", 0.9675, 0.3667, 0.0789], ["Be", 0.6244, 0.0253, 0.3052], ["O", 0.8564, 0.0831, 0.5203], ["O", 0.2748, 0.7746, 0.0195], ["Be", 0.0493, 0.7691, 0.4676], ["Be", 0.9066, 0.811, 0.0339], ["O", 0.7381, 0.9284, 0.3386], ["O", 0.9638, 0.0153, 0.3023], ["Be", 0.0592, 0.2642, 0.1242], ["Be", 0.4182, 0.6335, 0.3073], ["O", 0.8068, 0.1976, 0.301], ["Be", 0.5067, 0.0661, 0.0995], ["Be", 0.9408, 0.1484, 0.2515], ["Be", 0.9698, 0.3707, 0.6002], ["O", 0.6593, 0.4618, 0.638], ["O", 0.1877, 0.2779, 0.0628], ["O", 0.1516, 0.4799, 0.2921], ["Be", 0.1832, 0.1882, 0.335], ["Be", 0.2628, 0.395, 0.2846], ["Be", 0.4936, 0.4036, 0.2245], ["O", 0.3792, 0.6141, 0.1692], ["Be", 0.4927, 0.6022, 0.0985], ["Be", 0.0292, 0.3683, 0.3422], ["Be", 0.2702, 0.4065, 0.0585], ["O", 0.4824, 0.3049, 0.4991], ["Be", 0.5891, 0.2603, 0.4042], ["O", 0.2088, 0.5415, 0.0219], ["O", 0.2009, 0.1741, 0.8384], ["O", 0.4901, 0.506, 0.3468], ["Be", 0.7684, 0.1284, 0.4215], ["O", 0.9553, 0.1494, 0.0942], ["O", 0.1656, 0.8442, 0.7934], ["Be", 0.27, 0.9169, 0.76], ["Ti", 0.6588, 0.776, 0.3591], ["O", 0.5483, 0.4729, 0.1009], ["Be", 0.4337, 0.4353, 0.87], ["Be", 0.8345, 0.5841, 0.9548], ["O", 0.7268, 0.273, 0.0807], ["Be", 0.0894, 0.2289, 0.7778], ["O", 0.6228, 0.7588, 0.5208], ["Be", 0.3556, 0.2423, 0.4914], ["O", 0.1436, 0.0954, 0.4536], ["O", 0.0543, 0.3315, 0.4915], ["O", 0.6271, 0.1195, 0.4306], ["O", 0.8455, 0.3183, 0.8997], ["Be", 0.0498, 0.8295, 0.8588], ["O", 0.4591, 0.9304, 0.1034], ["O", 0.2503, 0.2512, 0.6032], ["O", 0.1466, 0.6046, 0.8134], ["O", 0.2077, 0.5134, 0.5352], ["Be", 0.0445, 0.5031, 0.7826], ["Ti", 0.5348, 0.4608, 0.5051], ["Be", 0.4302, 0.0287, 0.7301], ["O", 0.3353, 0.3517, 0.9225], ["O", 0.1233, 0.9568, 0.0994], ["O", 0.7578, 0.9146, 0.6453], ["O", 0.0765, 0.3569, 0.8445], ["Be", 0.8658, 0.9216, 0.2706], ["Be", 0.0708, 0.6138, 0.2565], ["O", 0.284, 0.0229, 0.6667], ["O", 0.8861, 0.8243, 0.1759], ["Be", 0.7988, 0.3356, 0.3424], ["Be", 0.0743, 0.6161, 0.9497], ["Be", 0.2577, 0.6496, 0.1147], ["Be", 0.0662, 0.983, 0.3957], ["O", 0.8329, 0.1115, 0.7684], ["O", 0.5516, 0.7127, 0.752], ["O", 0.9965, 0.4951, 0.6475], ["Be", 0.8289, 0.2514, 0.7843], ["Be", 0.3645, 0.0299, 0.3306], ["Ti", 0.6719, 0.414, 0.0085], ["Ti", 0.6093, 0.8473, 0.6567], ["O", 0.6691, 0.8845, 0.8465], ["O", 0.0624, 0.2414, 0.2717], ["Ti", 0.821, 0.9505, 0.8165], ["O", 0.7613, 0.6696, 0.3092], ["Be", 0.6673, 0.2116, 0.1949], ["O", 0.134, 0.8614, 0.4082], ["Be", 0.6416, 0.4767, 0.7736], ["Be", 0.8656, 0.6916, 0.2203], ["O", 0.9282, 0.843, 0.5108], ["Be", 0.4214, 0.6406, 0.7203], ["Be", 0.4006, 0.2119, 0.9118], ["Ti", 0.4125, 0.8352, 0.9784], ["O", 0.4175, 0.1623, 0.0443], ["O", 0.8998, 0.4141, 0.3044], ["Be", 0.8954, 0.1511, 0.6353], ["O", 0.9391, 0.8392, 0.7668], ["Be", 0.3164, 0.6237, 0.5461], ["O", 0.5153, 0.9814, 0.6189], ["Be", 0.9046, 0.4709, 0.1664], ["O", 0.911, 0.9499, 0.9672], ["Be", 0.8381, 0.9445, 0.5334], ["O", 0.7137, 0.5581, 0.863], ["O", 0.5669, 0.3947, 0.859], ["O", 0.3879, 0.565, 0.8425], ["O", 0.3738, 0.0961, 0.4614], ["O", 0.0562, 0.6376, 0.4079], ["O", 0.1626, 0.7185, 0.2025], ["O", 0.2748, 0.118, 0.2373], ["Be", 0.2883, 0.1664, 0.7274]]}, "run_times": ["r²SCAN and HSE06 on the channel's crystal in our DFT code (8 atoms): 8 s on 16 vCPUs (Intel Xeon).", "melt, quench and vibrations of the glass with PET-MAD, 6 runs (143 atoms): 4,485 to 5,767 s each on 4 vCPUs (AMD EPYC).", "r²SCAN relaxation of the glass in our DFT code, 6 runs (143 atoms): 129 to 551 s each on 16 vCPUs (AMD EPYC, Intel Xeon).", "levels of the glass in our DFT code, once with HSE06 and twice with dielectric-dependent PBE0, 6 runs (143 atoms): 207 to 788 s each on 16 vCPUs (AMD EPYC, Intel Xeon).", "melt and quench of the insulator on the channel with PET-MAD, 10 runs (312 atoms): 1,276 to 2,235 s each on 16 vCPUs (AMD EPYC, Intel Xeon).", "r²SCAN relaxation of the stack in our DFT code, 10 runs (408 atoms): 140 to 283 s each on 16 vCPUs (AMD EPYC, Intel Xeon)."]}